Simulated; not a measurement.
{"property": "formation energy and charge levels of a defect in a 2D semiconductor or insulator", "host": "monolayer WS₂ (2H)", "formula": "WS2", "defect": "an adatom of N", "symbol": "N_ad", "series": ["Adatoms on monolayer WS₂, with what is put in changing", "Monolayers with N as an adatom, with the host changing", "N_ad in monolayer WS₂, with the biaxial strain changing"], "method": "Plane-wave PAW DFT in our DFT code, on a free-standing monolayer that repeats only in its plane, with no symmetry and no vibrations. r²SCAN+rVV10 made 99 rough relaxations in a cell of 48 sites at one k-point, from different sites, remade bonds, random moves and net spins, and from the lowest neutral shapes among 120 relaxations in the learned potential PET-MAD and in another. r²SCAN+rVV10 relaxed the lowest few at each charge in the main cell of 108 sites at Γ, and HSE06, which has no dispersion here, relaxed the lowest few of those, and each charge's shape at the next. r²SCAN+rVV10 also tried HSE06's lowest. rev-vdW-DF2 relaxed only r²SCAN+rVV10's lowest, or failing that HSE06's. Each of these three functionals has its own lattice, which is held. Forces were brought under 0.025 eV/Å. The charges from −2 to +2 were tried. The screened hybrid is a single point on HSE06's structure. It is r²SCAN with a share of exact exchange that follows the sheet's calculated screening, from 7% at short range to 100% at long range. Spin–orbit coupling is only in the values that name it, which are single points with any moment along the normal. Each listed charge's lowest state in the main cell was tested by our DFT code's search for lower electronic states. A charged cell is corrected to a lone defect by our own form of the dielectric-slab correction (after Komsa and others, Phys. Rev. X 4, 031044), with r²SCAN+rVV10's static polarisabilities and the far atoms' potentials.", "lab_check_and_known_error": "This kind missed its lab check for levels, sites and ionisation energies, and passed it for the type of doping. The levels were measured by tunnelling in Mo and W dichalcogenides on substrates, while these sheets are free, and are themselves uncertain by 0.1 to 0.35 eV. With spin–orbit shifts added, HSE06's one-electron levels missed 21 measured depths by 0.30 eV on average (14% of the gap, against a mark of 10%), mostly by being shallower, and ordered 87% of clearly different pairs rightly. Its charge transition levels missed 12 by 0.29 eV (15%), the screened hybrid's by 0.27 (14%), and both ordered only 55% rightly. HSE06 had the measured type of doping in 24 of 26 cases, and the site, shape or spin in 10 of 14, some of them measured on thicker crystals, and two hosts' ionisation energies missed by 3% on average. Before doubtful measurements were set aside those were 25 of 29, 10 of 15 and, for three hosts, 6%. No formation energy was checked against a measurement. In r²SCAN+rVV10, and mostly in Mo and W dichalcogenides, a cell about twice as large moved formation energies and levels by 0.02 eV on average (under 1% of the mean energy or gap), though a shallow carrier's can move by 0.2. In that functional VASP repeated 49 formation energies to 0.02 eV on average (0.7% of their mean size), and 99 levels to under 0.01 eV (0.3% of the gap). In 59 cases from across this kind, a search with three times the starts found an HSE06 state that was over 0.1 eV lower (4% of a typical gap) at 10 of 195 charges, by up to 0.85 eV, though at none in a Mo or W dichalcogenide.", "definitions": "A defect counts as named while its guests stay near their sites and no other atom leaves its own by most of a bond. Other defects of the same atoms, such as swaps, weren't searched in full. Charge transition levels are thermodynamic, between the lowest shapes and spins found at each charge, and include the weakly screened energy of charging a sheet in vacuum. Of the band gaps, only the screened hybrid's and G₀W₀'s have that energy too, so a level just beyond another method's edge (a negative depth) can be inside a free sheet's gap. The screened hybrid's depths can be a few tenths of an eV too large, as its gap is mostly wider than G₀W₀'s and lacks spin–orbit coupling. A substrate or a dielectric would narrow the gap, and make donors and acceptors shallower. A carrier spreads over the cell if its mean weight on the outer half of the atoms is over 60% of that on all. A charge that is only such a carrier isn't counted, and a method that doesn't hold a charge has no value for its levels. A defect that is positive at mid-gap acts as a donor, and one that is negative as an acceptor, while a neutral one may still be a deep trap. There two charges are given where a level lies within 0.1 eV, and a neutral defect's spread carrier counts as given up. The screening length is 2π times the in-plane polarisability. One-electron levels are Kohn–Sham eigenvalues above that method's valence band, aligned by the far atoms with no charge correction. They're among the ten bands on either side of the last filled one, less those that spread over the cell. Without spin or spin–orbit coupling each holds two electrons. HSE06's solid reservoirs have r²SCAN+rVV10's cells, which are scaled to its own minimum unless they hold layers, chains or molecules. In a limit that is rich in one of the host's elements, the monolayer sets the other's, and no further compound is considered. A method in which the monolayer is unstable against its elements has no such limits. Heights count from the bent sheet, and nearest atoms are in Å from the defect's middle, with z along the normal. Moments are Hirshfeld's. A small v is a vacancy.", "notes": ["In HSE06 and r²SCAN+rVV10 neutral N_ad is metastable, since the same atoms are lower as another defect, which is described at the end. No barrier between them was calculated, and no other neutral value is of that form.", "In r²SCAN+rVV10 the level to the charge +2 lies well inside the valence band, and isn't listed.", "At the charge -2, r²SCAN+rVV10 didn't hold a further electron at the defect."], "host_values": {"lattice_constants_Å": {"HSE06": [3.159], "r²SCAN+rVV10": [3.17], "rev-vdW-DF2": [3.173]}, "bonds_in_HSE06_Å": {"W–S": [2.4]}, "band_gap_eV": {"HSE06": 2.36, "screened hybrid": 2.93, "r²SCAN+rVV10": 1.97, "rev-vdW-DF2": 1.86, "r²SCAN+rVV10 with spin–orbit coupling": 1.71, "G₀W₀ from r²SCAN, on HSE06's structure": 2.7}, "valence_band_from_the_vacuum_eV": {"HSE06": -6.11, "screened hybrid": -6.43, "r²SCAN+rVV10": -5.95, "rev-vdW-DF2": -5.93, "r²SCAN+rVV10 with spin–orbit coupling": -5.72}, "static_screening_length_in_r²SCAN+rVV10_Å": 37.7, "formation_energy_eV_per_formula_unit": {"HSE06": -2.74, "r²SCAN+rVV10": -2.55, "rev-vdW-DF2": -2.49}}, "formation_energy_when_neutral_eV": {"caution": "Some of these results are doubtful; see the notes after them.", "from N₂ gas": {"HSE06": 4.25, "r²SCAN+rVV10": 3.87, "rev-vdW-DF2": 3.9}, "notes_on_the_results": {"caution": ["At the charge 0 the same atoms were 1.8 eV lower as another defect, in HSE06, which isn't counted."]}}, "energy_released_as_the_free_neutral_atom_joins_the_sheet_eV": {"HSE06": 0.66, "r²SCAN+rVV10": 0.92, "rev-vdW-DF2": 1.26}, "charge_with_the_Fermi_level_at_mid_gap": {"HSE06": "0", "screened hybrid": "0", "r²SCAN+rVV10": "0", "rev-vdW-DF2": "0"}, "charges_stable_within_the_gap": {"HSE06": [1, 0, -1], "screened hybrid": [1, 0, -1]}, "charge_transition_levels": [{"transition": "(+1/0)", "caution": "Some of these results are doubtful; see the notes after them.", "from_the_vacuum_eV": {"HSE06": -5.78, "screened hybrid": -5.91, "r²SCAN+rVV10": -5.81, "rev-vdW-DF2": -5.63, "r²SCAN+rVV10 with spin–orbit coupling": -5.79}, "above_the_valence_band_eV": {"HSE06": 0.34, "screened hybrid": 0.52, "r²SCAN+rVV10": 0.14, "rev-vdW-DF2": 0.29, "r²SCAN+rVV10 with spin–orbit coupling": -0.07}, "below_the_conduction_band_eV": {"HSE06": 2.03, "screened hybrid": 2.4, "r²SCAN+rVV10": 1.83, "rev-vdW-DF2": 1.57, "r²SCAN+rVV10 with spin–orbit coupling": 1.78}, "notes_on_the_results": {"caution": ["At the charge +1 the same atoms were 1.2 eV lower as another defect, in r²SCAN+rVV10's rough search, which isn't counted. At the charge 0 the same atoms were 1.8 eV lower as another defect, in HSE06, which isn't counted."]}}, {"transition": "(0/-1)", "caution": "Some of these results are doubtful; see the notes after them.", "from_the_vacuum_eV": {"HSE06": -4.49, "screened hybrid": -4.56, "r²SCAN+rVV10": -4.61, "rev-vdW-DF2": -4.8, "r²SCAN+rVV10 with spin–orbit coupling": -4.61}, "above_the_valence_band_eV": {"HSE06": 1.62, "screened hybrid": 1.87, "r²SCAN+rVV10": 1.34, "rev-vdW-DF2": 1.13, "r²SCAN+rVV10 with spin–orbit coupling": 1.11}, "below_the_conduction_band_eV": {"HSE06": 0.74, "screened hybrid": 1.06, "r²SCAN+rVV10": 0.63, "rev-vdW-DF2": 0.74, "r²SCAN+rVV10 with spin–orbit coupling": 0.6}, "notes_on_the_results": {"caution": ["At the charge 0 the same atoms were 1.8 eV lower as another defect, in HSE06, which isn't counted."]}}], "agreement_of_the_methods": "HSE06, r²SCAN+rVV10 and rev-vdW-DF2 agree on the sign of the formation energy from the elements, and span 0.38 eV, or 9% of the largest. HSE06, screened hybrid, r²SCAN+rVV10 and rev-vdW-DF2 agree on its charge at mid-gap. From the vacuum, the 4 functionals' (+1/0) levels span 0.28 eV, or 12% of HSE06's gap. From the vacuum, the 4 functionals' (0/-1) levels span 0.31 eV, or 13% of HSE06's gap.", "states": [{"charge": 1, "method": "HSE06", "net_spin_μB": 0, "structure": "One N lies 1.52 Å from the sheet's middle plane, with 1 S at 1.58 Å and 2 W at 2.00 and 2.33 Å. Of the host's atoms, these have drawn apart: S–W from 2.40 to 3.14 Å.", "Bader_charges_e": ["N -1.40"], "one_electron_levels_in_the_gap_eV": {"HSE06": ["1.38: empty, 46% on S, 38% on W, 16% on N"], "r²SCAN+rVV10 with spin–orbit coupling": ["0.73 (×2): empty", "1.54 (×2): empty", "1.68 (×2): empty"]}, "charge_correction_eV": 0.79, "nearest_atoms": ["N 0.00 0.00 1.62", "S 0.82 1.30 1.95", "W 0.51 -1.24 0.14", "W -1.02 1.59 0.27", "S -1.13 -2.24 1.62", "S -2.69 0.64 1.70", "S 2.14 -2.11 1.64", "S 0.58 0.69 -1.29", "W 2.26 1.68 0.11", "W -2.65 -1.19 0.09", "S -1.07 3.52 1.70"], "next_states_found": [{"higher_by_eV": {"HSE06": 0.36}, "net_spin_μB": 2, "structure": "One N lies 1.52 Å beyond the sheet's outer plane of atoms, in line with a site of S along the normal, with 1 S at 1.58 Å."}]}, {"charge": 0, "method": "HSE06", "net_spin_μB": 1, "structure": "One N lies 1.49 Å beyond the sheet's outer plane of atoms, in line with a site of S along the normal, with 1 S at 1.54 Å.", "largest_moments_μB": ["N 0.68", "W 0.17", "S 0.08"], "Bader_charges_e": ["N -1.03"], "one_electron_levels_in_the_gap_eV": {"HSE06": ["0.16: down, filled, 44% on W, 29% on N, 27% on S", "1.71: down, empty, 43% on N, 32% on W, 25% on S"], "r²SCAN+rVV10 with spin–orbit coupling": ["0.10: filled", "0.89: empty"]}, "nearest_atoms": ["N 0.00 0.00 3.04", "S -0.10 -0.07 1.51", "S 1.50 2.69 1.56", "S 3.08 -0.06 1.56", "S -1.66 2.69 1.56", "S 1.50 -2.79 1.56", "W 1.52 0.87 0.00", "S -3.24 -0.05 1.55", "S -1.66 -2.79 1.55", "W -1.69 0.89 -0.02", "W -0.07 -1.91 -0.02"], "next_states_found": [{"higher_by_eV": {"HSE06": 0.11}, "net_spin_μB": 1, "structure": "One N lies 1.51 Å from the sheet's middle plane, with 1 S at 1.59 Å and 2 W at 2.13 Å. Of the host's atoms, these have drawn apart: S–W from 2.40 to 3.05 Å and S–W from 2.40 to 3.06 Å."}]}, {"charge": -1, "method": "HSE06", "net_spin_μB": 0, "structure": "One N lies 1.49 Å beyond the sheet's outer plane of atoms, in line with a site of S along the normal, with 1 S at 1.48 Å.", "Bader_charges_e": ["N -1.39"], "one_electron_levels_in_the_gap_eV": {"HSE06": ["0.79 (×2): filled, 42% on N, 33% on W, 26% on S"], "r²SCAN+rVV10 with spin–orbit coupling": ["0.65 (×4): filled"]}, "charge_correction_eV": 0.91, "nearest_atoms": ["N 0.00 0.00 3.02", "S 0.00 0.00 1.54", "S 1.57 2.71 1.54", "S -1.57 2.71 1.54", "S 3.14 0.00 1.54", "S -3.14 0.00 1.54", "S -1.57 -2.72 1.54", "S 1.56 -2.72 1.54", "W -1.60 0.92 -0.05", "W 1.60 0.92 -0.05", "W 0.00 -1.85 -0.05"]}], "lowest_neutral_shapes_of_the_search": [{"method": "r²SCAN+rVV10, roughly, in the small cell", "above_the_lowest_eV": 0.0, "net_spin_μB": 1, "structure": "One N lies 1.50 Å beyond the sheet's outer plane of atoms, in line with a site of S along the normal, with 1 S at 1.54 Å."}, {"method": "r²SCAN+rVV10, roughly, in the small cell", "above_the_lowest_eV": 0.12, "net_spin_μB": 1, "structure": "One N lies 1.50 Å from the sheet's middle plane, with 1 S at 1.59 Å and 2 W at 2.13 Å. Of the host's atoms, these have drawn apart: S–W from 2.41 to 3.07 Å and S–W from 2.41 to 3.08 Å."}, {"method": "r²SCAN+rVV10, roughly, in the small cell", "above_the_lowest_eV": 0.48, "net_spin_μB": 1, "structure": "One N lies 0.41 Å beyond the sheet's outer plane of atoms, with 1 S at 1.59 Å and 1 W at 2.12 Å. Of the host's atoms, these have drawn apart: S–W from 2.41 to 3.10 Å."}, {"method": "r²SCAN+rVV10, roughly, in the small cell", "above_the_lowest_eV": 1.11, "net_spin_μB": 1, "structure": "One N lies 0.77 Å beyond the sheet's outer plane of atoms, with 1 S at 1.56 Å and 1 W at 2.32 Å."}], "the_same_neutral_atoms_as_another_defect": {"lower_by_eV": {"HSE06": 1.8, "r²SCAN+rVV10": 1.77}, "method": "HSE06", "net_spin_μB": 1, "structure": "One S lies 1.24 Å outwards and 0.05 Å sideways from a site of S, with 1 N at 1.67 Å. From it, that site's other neighbours are 3 W at 3.30 and 3.36 (×2) Å. One N lies 0.43 Å inwards from a site of S, with 1 S at 1.67 Å and 3 W at 2.12 (×2) and 2.14 Å."}, "run_times": ["r²SCAN+rVV10 single point in our DFT code (48 atoms): 13 s on 4 vCPUs (AMD EPYC).", "r²SCAN+rVV10 rough relaxations of the search, up to eight in turn, in our DFT code, 16 runs (49 atoms): 35 to 2,378 s each on 4 vCPUs (AMD EPYC, Intel Xeon).", "relaxations with a learned potential, and not DFT (49 atoms): 10 s on one shared H100.", "relaxations with the learned potential PET-MAD, and not DFT (49 atoms): 90 s on 16 vCPUs (AMD EPYC).", "r²SCAN+rVV10 single point in our DFT code, 5 runs (108 to 109 atoms): 25 to 85 s each on 16 vCPUs (AMD EPYC).", "r²SCAN+rVV10 relaxation in our DFT code, 13 runs (109 atoms): 52 to 455 s each on 16 vCPUs (AMD EPYC, Intel Xeon).", "HSE06 single point in our DFT code (108 atoms): 15 s on one H200.", "HSE06 relaxation in our DFT code, 7 runs (109 atoms): 13 to 26 s each on one H200.", "r²SCAN+rVV10 search for a lower electronic state in our DFT code, 4 runs (109 atoms): 198 to 286 s each on 16 vCPUs (AMD EPYC).", "HSE06 search for a lower electronic state in our DFT code, 3 runs (109 atoms): 46 to 62 s each on one H200.", "screened hybrid single point in our DFT code (108 atoms): 26 s on one H100.", "screened hybrid single point with a search for a lower electronic state in our DFT code, 3 runs (109 atoms): 38 to 123 s each on one H200.", "rev-vdW-DF2 single point in our DFT code (108 atoms): 22 s on 16 vCPUs (AMD EPYC).", "rev-vdW-DF2 relaxation with a search for a lower electronic state in our DFT code, 3 runs (109 atoms): 70 to 168 s each on 16 vCPUs (AMD EPYC).", "r²SCAN+rVV10 spin–orbit single point in our DFT code (108 atoms): 12 s on one H200.", "r²SCAN+rVV10 spin–orbit single point with a search for a lower electronic state in our DFT code (109 atoms): 17 s on one H100.", "r²SCAN+rVV10 spin–orbit single point with a search for a lower electronic state in our DFT code, 2 runs (109 atoms): 16 to 37 s each on one H200.", "HSE06 search for a lower electronic state in our DFT code (109 atoms): 47 s on one H100."]}